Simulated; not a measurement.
{"formula": "Sr5Au2O8", "space_group": "I4/mmm", "property": "lattice thermal conductivity", "of": {"temperature_K": 300}, "method": {"name": "the phonons' Boltzmann equation with three-phonon, four-phonon and isotope scattering, and wave-like tunnelling between branches, on forces from r²SCAN", "program": "The DFT code, phono3py 4.13 and FourPhonon 1.3, with our own scripts for the force constants", "known_error": "In our test of r²SCAN near 300 K on 44 crystals that are bonded in three dimensions, it lay typically 13% above single crystals' measured values and 50% above polycrystals', and one in ten was off by a factor of 2."}, "notes": ["The crystal is taken as perfectly ordered, and any mixing of its elements on one kind of site, as in a solid solution, would usually lower the conductivity, and greatly if their masses differ widely.", "The conductivity is a mean over directions, for the perfect lattice as it is at 0 K, whether or not that survives to this temperature.", "The force constants were fitted to the forces in 70 randomly displaced supercells, with Born charges found by perturbation theory with r²SCAN.", "The strongest bonds set the cubic forces' share, which says little of a loosely held atom.", "The carriers' medians are weighted by the heat that each mode carries, and that of the free path needn't be the product of the other two. These medians follow whichever modes still carry the heat, so more scattering can raise them.", "Branches are counted from the lowest at each wavevector.", "The phonons' mesh has 686 wavevectors, and a listed mode's share of the heat is that of all its equivalent wavevectors together. The modes nearest Γ also stand for the longer waves that the mesh misses, so their shares, and those of the lowest frequencies, depend on the mesh.", "Tunnelling between branches is in the conductivity, and is left out of the shares of the heat and of the medians.", "An element's sites are numbered in the order in which the structure lists them.", "Wavevectors q are in the reciprocal axes of the conventional cell.", "The values leave out spin–orbit coupling.", "The remaining notes are on the crystal's structure and ground state.", "In our tests on compounds of Rh, Ir, Pd, Pt or Au with oxygen or a halogen, the gap in r²SCAN was typically 30 to 50% narrower than HSE06's, which may itself be too wide."], "values": {"conductivity_W_per_m_K": 4.6, "conductivity_by_axis_W_per_m_K": {"a": 4.4, "b": 4.4, "c": 5.1}, "isotopically_pure_conductivity_W_per_m_K": 4.7, "conductivity_in_100_nm_grains_W_per_m_K": 3.4, "conductivity_by_axis_within_one_100_nm_grain_W_per_m_K": {"a": 3.2, "b": 3.2, "c": 3.8}, "frequency_below_which_heat_is_carried_in_100_nm_grains_cm-1": {"50%": 69, "90%": 289}, "percent_of_heat_by_the_lowest_three_branches_in_100_nm_grains": 54, "lattice_thermal_diffusivity_mm2_per_s": 2.0, "isochoric_heat_capacity_MJ_per_m3_K": 2.34, "heat_carriers": {"median_free_path_nm": 23, "median_speed_km_per_s": 2.9, "median_lifetime_ps": 8.6, "percent_of_heat_capacity_that_carries_half_the_heat": 1.1}, "frequency_below_which_heat_is_carried_cm-1": {"50%": 51, "90%": 198}, "percent_of_heat_by_frequency_cm-1": {"0 to 50": 49, "50 to 100": 25, "100 to 150": 12, "150 to 200": 5, "200 to 250": 2, "250 to 300": 1, "300 to 350": 2, "over 350": 5}, "percent_of_heat_by_branch": {"1": 16, "2": 32, "3": 19, "4": 2, "5": 2, "6": 1, "7 to 45": 28}, "modes_that_carry_the_most_heat": [{"branch": 2, "at": "q = (1/7, 0, 0)", "equivalent_wavevectors": 4, "frequency_cm-1": 20, "speed_km_per_s": 3.4, "lifetime_ps": 140, "percent_of_heat": 6.6}, {"branch": 2, "at": "q = (1/7, 1/7, 1/7)", "equivalent_wavevectors": 8, "frequency_cm-1": 37, "speed_km_per_s": 3.4, "lifetime_ps": 47, "percent_of_heat": 4.1}, {"branch": 3, "at": "q = (1/7, 1/7, 0)", "equivalent_wavevectors": 4, "frequency_cm-1": 45, "speed_km_per_s": 5.4, "lifetime_ps": 30, "percent_of_heat": 3.1}, {"branch": 3, "at": "q = (0, 0, 1/7)", "equivalent_wavevectors": 2, "frequency_cm-1": 37, "speed_km_per_s": 4.8, "lifetime_ps": 48, "percent_of_heat": 3.1}, {"branch": 3, "at": "q = (1/7, 0, 1/7)", "equivalent_wavevectors": 8, "frequency_cm-1": 41, "speed_km_per_s": 4.3, "lifetime_ps": 18, "percent_of_heat": 3.0}, {"branch": 2, "at": "q = (1/7, 0, 1/7)", "equivalent_wavevectors": 8, "frequency_cm-1": 28, "speed_km_per_s": 3.2, "lifetime_ps": 33, "percent_of_heat": 2.9}, {"branch": 3, "at": "q = (1/7, 0, 0)", "equivalent_wavevectors": 4, "frequency_cm-1": 27, "speed_km_per_s": 4.6, "lifetime_ps": 33, "percent_of_heat": 2.9}, {"branch": 2, "at": "q = (2/7, 1/7, 1/7)", "equivalent_wavevectors": 16, "frequency_cm-1": 42, "speed_km_per_s": 3.5, "lifetime_ps": 16, "percent_of_heat": 2.2}], "heat_capacity_weighted_anharmonic_linewidth_percent_of_frequency": 2.6, "cubic_forces_at_classical_thermal_displacements_percent_of_harmonic": 17, "four_phonon_percent_of_heat_carrying_phonons_scattering": 9, "tunnelling_percent_of_conductivity": 9}, "structure": {"cell": {"a": 8.315, "c": 6.526}, "sites": [["Sr", "2a", 0, 0, 0], ["Sr", "8h", 0.2774, 0.2774, 0], ["Au", "4d", 0, 0.5, 0.25], ["O", "16n", 0, 0.2565, 0.2385]], "relaxed_in": "r²SCAN", "starting_structure": "a calculated one from the Materials Project"}, "ground_state": {"method": "r²SCAN", "program": "dft", "energy_above_hull_meV_per_atom": 0, "magnetic_order": "none"}, "notes_on_the_results": {"notes": ["The conductivity would be 11% higher without four-phonon scattering, and unchanged in the relaxation-time approximation.", "Our own correction for the longest sound waves, which phono3py's mesh samples poorly, gives 11% of the conductivity.", "The grains' walls are taken to scatter every phonon. The conductivity in grains includes 0.40 W/(m K) of tunnelling, which was calculated again with the walls' scattering added to the modes' widths. The values by axis within one grain include tunnelling.", "Tunnelling isn't calculated again for the mean values without four-phonon scattering and with one isotope of each element, but is held at 0.40 W/(m K).", "By the fitted force constants, the lowest optical mode at Γ is 78 cm⁻¹, moving the atoms mostly perpendicular to c, with 87% of its kinetic energy on Sr (87% on Sr2) and 13% on O; and the lowest mode of the waves that double the cell, at q = (1/2, 1/2, 0), is 38 cm⁻¹, moving the atoms mostly perpendicular to c, with 52% of its kinetic energy on Au, 33% on Sr (33% on Sr2) and 15% on O. Under 40 cm⁻¹ the fit can be off by tens of cm⁻¹, and can hide a weak instability. A mode can be low because its atoms are heavy, so these shares needn't show which atom is held most loosely.", "A separate calculation of its harmonic spectrum, by frozen waves, found no imaginary mode at its own wavevectors."]}, "run_times": {"this_property": ["Drawing of randomly displaced supercells: 4 s on 4 vCPUs (AMD EPYC).", "r²SCAN single point, 74 runs: from 9 s (45 atoms, 9 k-points) to 36 s (75 atoms, 18 k-points) on 16 vCPUs (AMD EPYC), summing to 21 min.", "r²SCAN DFPT permittivity and Born charges with their ground state (15 atoms, 4×4×4 k-mesh, further k-points of its own for the field's response): 30 s on 16 vCPUs (AMD EPYC).", "phono3py and FourPhonon, phonon Boltzmann transport with three-phonon scattering and randomly sampled four-phonon processes, after a fit of force constants to given forces (15 atoms, 686 three-phonon q-points): 4.7 min on 16 vCPUs (Intel Xeon).", "Together these used 6.9 vCPU-hours."]}}